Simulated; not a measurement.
{"formula": "Li3HoSb2", "space_group": "P-3m1", "property": "point defect", "of": {"defect": "Eu on Ho's site"}, "method": {"name": "HSE06 supercell at one k-point, with the atoms held where r²SCAN left them after a search in PBEsol, and corrected for its size", "program": "VASP 6.6.1, with our DFT code for the band gap and the permittivities, and pydefect 0.10.1 for the correction", "known_error": "Levels of a 4f shell weren't checked against measurement, but in r²SCAN Eu's lay 1.1 and 2.9 eV nearer the valence band, in two crystals, than an empirical model of spectra puts them; those tests had no host whose gap r²SCAN closes."}, "notes": ["Charges from 0 to −2 were calculated, in a supercell of 54 atoms whose images lie 10.6 Å apart. There, at one mean-value k-point, away from Γ, VASP relaxed ten defect structures with PBEsol, and then, with r²SCAN, the best at each charge that the defect held. A relaxation stops, often at its first step in the second functional, once it is predicted to gain under 4 meV more in the first or 8 meV in the second, and that gain is counted. One that runs out of steps may have up to 50 meV left. The size correction (after Kumagai and Oba) uses a static permittivity of 24 to 27 by axis, from our DFT code's perturbation theory with r²SCAN. That functional gives this crystal next to no gap, so the permittivity is a rough one, from a coarse k-mesh that avoids the points of high symmetry.", "Where Eu has a partly filled d or f shell, its levels are less sure, since its structures and spins come from semilocal functionals, and a hybrid too can misplace such a shell. Spin–orbit coupling is left out, though it is strong in the f shell of Eu.", "Each charge's spin was set by Hund's rule. An electron that might trap itself beside it wasn't sought. Only the nearest neighbours are listed, so longer bonds may be left out.", "The remaining notes are on the crystal's structure and ground state.", "Ho is calculated as trivalent, with its 4f electrons held in the core, so their moment and levels are left out. Its PAW file is pslibrary's, regenerated with an added f projector that was set by agreement with VASP.", "The ground state's values with spin–orbit coupling are our DFT code's without it, plus the changes that VASP finds in r²SCAN, since our DFT code can't add it with our PAW files that hold 4f electrons in the core."], "caution": "Some of these results are doubtful; see the notes after them.", "structure": {"cell": {"a": 4.519, "c": 7.15}, "sites": [["Li", "1a", 0, 0, 0], ["Li", "2d", "1/3", "2/3", 0.1478], ["Ho", "1b", 0, 0, 0.5], ["Sb", "2d", "1/3", "2/3", 0.7469]], "relaxed_in": "r²SCAN", "starting_structure": "a calculated one from the Materials Project"}, "values": {"host_band_gap_eV": 0.14, "stable_charges": [0, -1], "further_charges_may_be_stable": true, "transition_levels": [{"charges": "0/-1", "above_valence_band_eV": null, "below_conduction_band_eV": null}]}, "ground_state": {"method": "r²SCAN", "program": "our DFT code", "energy_above_hull_meV_per_atom": 0, "magnetic_order_without_4f_moments": "none"}, "notes_on_the_results": {"notes": ["VASP then ran HSE06 on two of the defect's structures and on the perfect cell, with the atoms held. Those are the states that were stable in r²SCAN or might become so, with any other spin that lay lowest in PBEsol but that neither of the two could hold, and the hybrid hasn't tested any other charge. The valence-band top is the perfect cell's highest level, moved by r²SCAN's step from its k-point to the true top, and the gap of 0.1 eV is HSE06's by our DFT code. Spin–orbit coupling is left out, and may narrow that gap by up to a few tenths of an eV. The 4f electrons of Ho are held in the core, so any band edge, level or trapping that they would bring is left out.", "As the Fermi level rises through the gap, the defect's charge goes from 0 to −1. (0/−1) isn't settled: at a charge of 0, a further hole may well be held like the one before it, but this method can't show by how much. It isn't known whether the defect can turn positive.", "Counting from the valence-band top, the study from r²SCAN's energies, in the same gap, has (0/−1) not settled.", "At a charge of −1, with seven unpaired electrons and 99% of the atoms' spin on one Eu, it has 6 Sb at 3.22 to 3.27 Å and 8 Li at 3.58 to 3.64 Å, where Ho had 6 Sb at 3.15 Å and 8 Li at 3.57 to 3.63 Å.", "In HSE06 some of the charge is in a band at a charge of 0, so that state is left out.", "These further numbers aren't settled. A state at a charge of 0 isn't counted, since some of the charge is in a band. If it is counted, then by HSE06's own states, at 0 and −1, (0/−1) lies 0.16 eV inside the valence band. The energy of so spread a hole depends on the cell. At its one k-point, the perfect crystal's highest filled level lies 0.38 eV below the valence-band top, and the hole gains up to 0.11 eV by exchange with itself.", "In r²SCAN the crystal's bands meet or nearly do, so its step to the valence-band top is rough.", "The remaining notes are on the crystal's structure and ground state.", "The ground state's bands, in r²SCAN, touch or overlap only slightly, and that functional can close a real gap."]}, "run_times": {"this_property": ["Our DFT code, r²SCAN single point, 2 runs (6 atoms): 8 s (100 k-points) and 14 s (384 k-points) on 4 vCPUs (Intel Xeon).", "Our DFT code, HSE06 single point with band energies (6 atoms, 144 k-points, bands at 3 k-points): 39 s on 16 vCPUs (Intel Xeon).", "Our DFT code, r²SCAN single point with band energies (6 atoms, 196 k-points, bands at 4 k-points): 10 s on 4 vCPUs (Intel Xeon).", "Our DFT code, r²SCAN DFPT permittivity and Born charges with their ground state (6 atoms, 75 k-points): 3.1 min on 4 vCPUs (Intel Xeon).", "Our DFT code, r²SCAN DFPT Γ-point phonons with their ground state (6 atoms, 75 k-points): 7.6 min on 4 vCPUs (Intel Xeon).", "pydefect, finite-size charge corrections, 10 runs: 2 s each on 4 vCPUs, summing to 20 s.", "Its runs, timed or not, include those on the perfect crystal, and the semilocal search for the defect's structures."]}}